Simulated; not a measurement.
{"formula": "CuAuSbTe", "space_group": "R-3m", "property": "Mössbauer parameters", "of": {"nucleus": "121Sb"}, "method": {"name": "r²SCAN", "program": "dft", "known_error": "In our tests its isomer shifts missed 16 measured ones by 0.5 mm/s on average, and its quadrupole couplings missed 83 measured ones of various elements, three of them Sb's, by 10% in the median."}, "notes": ["The parameters are for atoms at rest. Velocities are for the γ ray of 37.13 keV. The coupling is eQVzz, for the ground level's tabulated quadrupole moment Q of −543 mb (Stone, IAEA, INDC(NDS)-0833, 2021).", "The isomer shift is against InSb, from the density at the nucleus by a straight line that is fitted to the measured shifts of 16 sites. In our tests that line put InSb itself at +0.47 mm/s, and not at zero. How well it ranks similar crystals hasn't been tested.", "Spin–orbit coupling is left out, which can move the gradients at and beside Au, Sb and Te. In our tests it moved some heavy elements' by next to nothing, and Bi's in Bi₂Se₃ by over half."], "structure": {"cell": {"a": 4.102, "c": 39.198}, "sites": [["Cu", "6c", 0, 0, 0.1849], ["Au", "6c", 0, 0, 0.3122], ["Sb", "6c", 0, 0, 0.3881], ["Te", "6c", 0, 0, 0.1197]], "relaxed_in": "r²SCAN", "starting_structure": "a calculated one from the Alexandria database"}, "values": {"sites": {"Sb": {"isomer_shift_mm_per_s": -3.07, "quadrupole_coupling_mm_per_s": null}}}, "ground_state": {"method": "r²SCAN", "program": "dft", "energy_above_hull_meV_per_atom": 105, "magnetic_order": "none"}, "notes_on_the_results": {"notes": ["At Sb the calculation gives a quadrupole coupling eQVzz of −0.14 mm/s, from Vzz = +0.32 along c (towards a neighbouring Au) and η = 0 (a coarser mesh of k-points changes it by 0.32 mm/s), with Vzz in 10²¹ V/m². The mesh changes the quadrupole coupling by more than its size, so it isn't given as a value.", "By Löwdin's projections, Sb's valence shell holds 1.88 s and 3.27 p electrons, of which the p orbital along the axis of Vzz holds 1.10 electrons, and the two across it 1.08 each on average. These counts move charge from anions to cations, so they compare only between sites with like neighbours, and to about 0.03 electron. In our tests an imbalance of under 0.2 electron followed the gradient poorly. In a few test crystals an s electron was worth about −19 mm/s of shift, and a p electron +1."]}, "run_times": {"this_property": ["r²SCAN single point with electric field gradients (8 atoms, 2,000 k-points): 22 s on 16 vCPUs (Intel Xeon).", "r²SCAN single point with electric field gradients (8 atoms, 1,024 k-points): 43 s on 4 vCPUs (Intel Xeon).", "r²SCAN single point (8 atoms, 432 k-points): 24 s on 4 vCPUs (Intel Xeon).", "Together these used 10 vCPU-minutes."]}}